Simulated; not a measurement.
{"title": "A matched pair for the selective deposition of Ru: Ru(EtCp)(dmpd), with pyridine as the inhibitor, on Ru(0001) and on SiOCH", "precursor": "Ru(EtCp)(dmpd) [(2,4-dimethylpentadienyl)(ethylcyclopentadienyl)ruthenium]", "inhibitor": "pyridine", "co-reactant": "H₂ [hydrogen]", "series": ["Selective deposition: each precursor, after pyridine, on two surfaces. The first is bare Ru(0001), and the second is methylated amorphous SiO₂ (a model of SiOCH), with 2.8 Si–CH₃ and 1.4 OH per nm²", "Selective deposition: Ru(EtCp)(dmpd) [(2,4-dimethylpentadienyl)(ethylcyclopentadienyl)ruthenium], after each inhibitor, on two surfaces. The first is bare Ru(0001), and the second is methylated amorphous SiO₂ (a model of SiOCH), with 2.8 Si–CH₃ and 1.4 OH per nm²"], "method": "Plane-wave PAW DFT, on periodic slabs. Learned potentials quenched any glass and proposed the poses and paths, and r²SCAN+rVV10 refined the lowest, so it gives the structures, bond lengths and charges. The other functionals' energies are single points on those structures, with hybrids only where the slab has a gap. A lower pose or path may exist, and only a few sorts of first reaction were searched. On a layer those were up to three sorts at what is left of the surface, and one attack on the inhibitor.", "known_errors": "Such calculations failed our test of whether they predict a measured selectivity. A kinetic rule, which we fixed beforehand, turned their energies into a call of growth on one surface, on the other, or with no selectivity. It was right for 22 of 50 published cases (44%), where always saying “no selectivity” is right for 25. Of the 25 selective cases it got 6 and had 3 backwards, and it called 9 of the other 25 selective. Where all the functionals agreed it was right for 19 of 38. On 24 further cases it got 11, as does that same guess. This tests the slabs, the energies and that rule together, and says nothing of any one energy's accuracy. The simpler comparisons of rates that are given here weren't tested themselves, and neither they nor the methods' agreement should be read as a forecast of whether or where a film grows. Each surface is one small, ideal patch, which is taken to stay as it is. A rate is that of the most reactive site that was found, however scarce, so a face with few such sites can seem as reactive as one with many. Steps, grain boundaries, dirt, later reactions, the precursor's decomposition in the gas and the growth of nuclei are left out, so a ratio of first steps' rates isn't a film's selectivity. This method's transition states missed our check against measurements: r²SCAN+rVV10 put 18 of 19, mostly of small molecules on silicon and metals, lower against the gas than experiments do, and was off by 0.38 eV on average (76% of their mean size, or 3.7 decades in a rate at 250 °C), and rev-vdW-DF2 by 0.30 eV (59%). A second check judged r²SCAN+rVV10's mean errors by pass marks that we fixed beforehand. Its measurements are mostly of small molecules, and its desorptions mostly of weakly bound ones, near 200 K. The 55 free-energy barriers to desorption from metals were 22% off, mostly too high, which passes, but is no better than guessing one value for all (rev-vdW-DF2 was 30% off, mostly too low, and misses). Without Au and Ag r²SCAN+rVV10's error is 32%, which would miss. The 31 on bare oxides and graphite were 18% off, which passes (rev-vdW-DF2 was 29% off, and misses). The 20 prefactors of desorption were 1.5 decades off, mostly too high, which only just passes, but is no better than guessing one value for all. The 16 free-energy barriers to a first reaction on metals were 26% off, mostly too low, which misses (rev-vdW-DF2 was 26% off, mostly too low, and misses). The 14 free-energy barriers to a layer's decomposition on metals were 51% off, mostly too high, which misses, and is no better than guessing one value for all (rev-vdW-DF2 was 50% off, and misses). The worst was four times too high, in a perfect layer that left its fragments no free site, and 3 more layers gave no value. The 10 chances that a precursor reacts at a collision were 4.2 decades off, too high in 8, which misses, and is no better than guessing one value for all (rev-vdW-DF2 was 4.0 decades off, too high in 8, and misses). About half of those references are our estimates from the dose that saturates a face, whereas the calculation is for its best site. The 12 chances that H₂ or CH₄ reacts at a collision with a metal were 1.6 decades off, too high in 12, which passes (rev-vdW-DF2 was 1.0 decades off, too high in 10, and passes). The 43 full layers' densities were 27% off, which misses. On metals the outcome was right for 42 of 43 molecules that react on heating, and 18 of 27 that leave whole, which misses. Another 5 of its slowest cases hadn't ended. No rate was checked for a precursor of Mo, Ru or Hf, on a native oxide, or for any precursor on a layer. The SiOCH slab may not be in its lowest form. ", "definitions": "Energies are electronic ones, in eV, with no zero-point term. A binding energy, a top and a reaction energy count from the surface and the molecule apart, and are negative where they lie lower. A reaction's top is its highest saddle, or what stands in for one, and its products may lie higher still. Its barrier is that top above the whole molecule's bound state, as it's given. No barrier was searched between that state and the gas or a path's start, so the desorption barrier is taken as the binding's size. A reaction's values are those of the site where its path was followed, and its product may lie lower at another. A table of the fastest reaction's rates takes each method's own fastest at each temperature. But on a layer each reaction's way in from the gas was followed too, and gives the top where it's the harder step. A layer's loss counts from the intact layer, with any co-reactant apart. It's that of one of the better-held molecules, so a weaker one may go sooner, and the last ones later. A method that has no value for it is given r²SCAN+rVV10's in the fates. Those and the uptakes are a freshly dosed layer's, before any co-reactant. A star marks what is bound to the surface, and ·H a molecule or ligand that has taken up a hydrogen.", "rates": {"about": "Rates are by transition-state theory, from each named method's energies on r²SCAN+rVV10's structures, with a value for each temperature. The spread is the range of the methods' logarithms. rev-vdW-DF2 and optB88-vdW are close kin, so their agreement shows little. Gases are ideal, with their translation, rigid rotation, symmetry number and spin. Calculated vibrations are r²SCAN+rVV10's harmonic ones, of the whole molecule and of the surface's light atoms that it engages. A small imaginary one counts as real, and any under 50 cm⁻¹ is raised to that. Estimated vibrations come from a rule of ours, which turns a gas's rigid motions into soft vibrations and is fitted to calculated ones, so their prefactors are only typical ones. On 919 calculated states, most of them outside that fit, it misses the free energy's thermal part by 12% on average (about 13-fold in a rate at 280 °C), and by far more with bulky ligands, so it's shifted to match a like calculated state where there is one. For a bulky precursor that is bonded or reacting on an insulator's layer, that shift instead comes from fits of ours to how tightly its structure is held, made on about 4,000 calculated states. With each face left out in turn, they miss those states' thermal part by 5% on average (about threefold in a rate at 250 °C). They're less sure in the most crowded states, and at a top that is no saddle. On a conductor's layer the same fits are used, and are less sure, since they were made on insulators. They're corrected there by half of their mean miss on the clean face, for that precursor or else for others. Every site is taken to cover 0.2 nm², to match the calculated one, to ignore its neighbours and to trap each molecule that strikes it while it's empty. Desorption follows from that by detailed balance. “At once” marks a constant over kT/h, about 10¹³ s⁻¹, where this theory fails and no spread is given. A reaction's rate is how fast an unreacted site is converted for good, if that were its only reaction. A product can fall back until its by-product leaves, or until a further step uses it up, which is assumed to take a second. Only the time that a site spends unreacted is counted, so a rate can exceed that step's. A layer's group that leaves as a molecule counts as lost only once it's in the gas. An H atom that splits off an arriving molecule on a metal is assumed not to return. The rate includes the wait for a molecule, so it can't exceed the collisions, and methods that all reach that limit may still differ on the barrier. Tunnelling, other conformers and a weakly bound molecule's free gliding are left out, so the spread isn't the whole error. These are single steps on an ideal face, and not rates of growth.", "celsius": [150, 250, 350], "pressures_Pa": {"precursor": 10, "inhibitor": 100, "co-reactant": 100}}, "surfaces": {"Ru(0001)": {"is": "bare Ru(0001)", "work_function_eV": {"r²SCAN+rVV10": 5.15}}, "SiOCH": {"is": "methylated amorphous SiO₂ (a model of SiOCH), with 2.8 Si–CH₃ and 1.4 OH per nm²", "note": "This is one patch of 1.5 nm² of one glass, whose sites differ from each other and from other patches'. It has strained small rings, and hollows about 5 Å deep. Its methyls are all on top, where a real low-k film also has them inside, and often pores.", "slab's_band_edges_from_the_vacuum_eV": {"r²SCAN+rVV10": {"highest_filled": -7.73, "lowest_empty": -1.43}, "HSE06-D3(BJ)": {"highest_filled": -8.57, "lowest_empty": -1.24}}}}, "precursor_on_the_clean_surfaces": {"Ru(0001)": {"cell": "1.01 nm², 64 atoms before the gas, 3×3 k-points and 510 eV", "doubts": ["Some of these results are doubtful; see the notes after them."], "whole_molecule": {"shortest_distances_Å": {"its Ru to the face's Ru": 2.6, "its C to the face's Ru": 2.1}, "its_most_stretched_bond": "Ru–C, by 100%", "bader_charge_of_the_bound_molecule_e": -0.73, "binding_energy_eV": {"r²SCAN+rVV10": -3.23, "rev-vdW-DF2": -2.71, "optB88-vdW": -2.52, "spread": "0.71 eV (22%)"}, "vibrations": "calculated", "desorption": {"log10_prefactor_per_second_at_250_C": 19.5, "log10_rate_constant_per_second": {"r²SCAN+rVV10": [-21.1, -13.4, -8.1], "rev-vdW-DF2": [-14.9, -8.3, -3.9], "optB88-vdW": [-12.7, -6.5, -2.3], "spread": [8.4, 6.9, 5.8]}}}, "fastest_reaction_by_r²SCAN+rVV10_at_250_C": {"equation": "Ru(EtCp)(dmpd) → C₁₄H₁₉Ru* + H*, by C–H scission", "doubts": ["Its top is the highest structure on the lowest way through all that DFT's search calculated, and may be no true saddle.", "Some of these results are doubtful; see the notes after them."], "sort": "scission of one of its C–H bonds", "lengths_at_its_top_Å": {"C–H, parting": 1.54}, "bader_charge_of_the_gas's_atoms_at_its_end_e": -1.09, "reaction_energy_eV": {"r²SCAN+rVV10": -3.53, "rev-vdW-DF2": -2.98, "optB88-vdW": -2.74, "spread": "0.79 eV (22%)"}, "vibrations": "calculated", "log10_prefactor_per_second_at_250_C": 13.0, "notes_on_the_results": {"doubts": ["An approximate top stands in for its transition state, so its rate is rough."]}}, "notes_on_the_results": {"doubts": ["The bound molecule comes within 2.5 Å of its periodic image, so its energy includes that contact.", "The bound molecule has a bond far longer than in the gas (Ru–C, by 100%), so it's only loosely called whole. Its binding, and the barriers that count from it, are those of a molecule that has already opened or partly come apart."]}}}, "inhibitor_on_the_clean_surfaces": {"Ru(0001)": {"cell": "1.01 nm², 64 atoms before the gas, 3×3 k-points and 510 eV", "whole_molecule": {"shortest_distances_Å": {"its N to the face's Ru": 2.08, "its C to the face's Ru": 2.15}, "its_most_stretched_bond": "C–N, by 4%", "bader_charge_of_the_bound_molecule_e": -0.53, "binding_energy_eV": {"r²SCAN+rVV10": -2.79, "rev-vdW-DF2": -2.39, "optB88-vdW": -2.14, "spread": "0.65 eV (23%)"}, "vibrations": "calculated", "desorption": {"log10_prefactor_per_second_at_250_C": 17.9, "log10_rate_constant_per_second": {"r²SCAN+rVV10": [-15.4, -9.0, -4.7], "rev-vdW-DF2": [-10.6, -5.1, -1.4], "optB88-vdW": [-7.6, -2.7, 0.6], "spread": [7.8, 6.3, 5.3]}}}, "fastest_reaction_by_r²SCAN+rVV10_at_250_C": {"equation": "pyridine → C₅H₄N* + H*, by C–H scission", "doubts": ["Some of these results are doubtful; see the notes after them."], "sort": "scission of one of its C–H bonds", "lengths_at_its_top_Å": {"C–H, parting": 1.62}, "bader_charge_of_the_gas's_atoms_at_its_end_e": -0.96, "reaction_energy_eV": {"r²SCAN+rVV10": -2.65, "rev-vdW-DF2": -2.24, "optB88-vdW": -1.93, "spread": "0.72 eV (27%)"}, "vibrations": "calculated", "log10_prefactor_per_second_at_250_C": 12.8, "notes_on_the_results": {"doubts": ["By r²SCAN+rVV10 at 250 °C its H could return within a second, so its rate holds only if that H is carried off."]}}}, "SiOCH": {"cell": "1.45 nm², 109 atoms before the gas, 1×1 k-points and 540 eV", "whole_molecule": {"shortest_distances_Å": {"its N to the face's H": 1.63}, "bader_charge_of_the_bound_molecule_e": 0.08, "binding_energy_eV": {"r²SCAN+rVV10": -0.84, "rev-vdW-DF2": -0.81, "optB88-vdW": -0.98, "HSE06-D3(BJ)": -0.92, "ωB97M-V": -0.82, "spread": "0.17 eV (20%)"}, "vibrations": "calculated", "desorption": {"log10_prefactor_per_second_at_250_C": 16.6, "log10_rate_constant_per_second": {"r²SCAN+rVV10": [7.7, 9.4, 10.6], "rev-vdW-DF2": [8.1, 9.7, 10.8], "optB88-vdW": [6.1, 8.1, 9.4], "HSE06-D3(BJ)": [6.7, 8.6, 9.9], "ωB97M-V": [8.0, 9.6, 10.7], "spread": [2.0, 1.6, 1.4]}}}, "reactions": "None was found, of the sorts that are searched."}}, "inhibitor_layers": {"Ru(0001)": {"form": "a layer of C₅H₄N from pyridine, held by C–Ru and N–Ru bonds (pyridine → C₅H₄N* + ½ H₂)", "molecules_in_the_cell": 8, "molecules_per_nm2": 5.1, "height_Å": 5.2, "bonds_to_the_face": {"N–Ru": {"for_each_molecule": 1.2, "mean_Å": 2.16}, "C–Ru": {"for_each_molecule": 1.4, "mean_Å": 2.13}}, "share_of_the_face_hidden_from_above": 0.98, "widest_opening_from_above_Å": 0.4, "widest_opening_with_one_missing_Å": 1.7, "energy_of_adding_the_first_eV": {"r²SCAN+rVV10": -1.98, "rev-vdW-DF2": -1.7, "optB88-vdW": -1.46, "spread": "0.52 eV (26%)"}}, "SiOCH": {"no_layer": "No layer was built, since by r²SCAN+rVV10 the whole molecule leaves within a second even at 100 °C, and no reaction that was found would leave a lasting product within an hour at 1 kPa and up to 400 °C."}}, "precursor_on_a_full_layer": {"Ru(0001)": {"cell": "1.57 nm², with 180 atoms in the slab and its layer, 2×2 k-points and a cutoff of 510 eV", "whole_molecule": {"shortest_distances_Å": {"its C to an inhibitor's H": 2.6}, "height_of_its_Ru_above_the_undisturbed_layer's_highest_heavy_atom_Å": 3.6, "bader_charge_of_the_bound_molecule_e": 0.01, "binding_energy_eV": {"r²SCAN+rVV10": -0.6, "rev-vdW-DF2": -0.5, "optB88-vdW": -0.72, "spread": "0.22 eV (37%)"}, "vibrations": "estimated", "desorption": {"log10_rate_constant_per_second": {"r²SCAN+rVV10": ["at once", "at once", "at once"], "rev-vdW-DF2": ["at once", "at once", "at once"], "optB88-vdW": [11.7, "at once", "at once"]}}}}}, "precursor_on_a_layer_with_one_molecule_missing": {"Ru(0001)": {"cell": "1.57 nm², with 170 atoms in the slab and its layer, 2×2 k-points and a cutoff of 510 eV", "whole_molecule": {"shortest_distances_Å": {"its C to an inhibitor's H": 2.64}, "height_of_its_Ru_above_the_undisturbed_layer's_highest_heavy_atom_Å": 3.5, "bader_charge_of_the_bound_molecule_e": 0.02, "binding_energy_eV": {"r²SCAN+rVV10": -0.58, "rev-vdW-DF2": -0.49, "optB88-vdW": -0.7, "spread": "0.21 eV (36%)"}, "vibrations": "estimated", "desorption": {"log10_rate_constant_per_second": {"r²SCAN+rVV10": ["at once", "at once", "at once"], "rev-vdW-DF2": ["at once", "at once", "at once"], "optB88-vdW": [11.9, "at once", "at once"]}}}, "fastest_reaction_by_r²SCAN+rVV10_at_250_C": {"equation": "Ru(EtCp)(dmpd) → C₁₄H₁₉Ru* + H*, by C–H scission", "doubts": ["Some of these results are doubtful; see the notes after them."], "sort": "scission of one of its C–H bonds", "lengths_at_its_top_Å": {"C–H, parting": 1.89}, "reaction_energy_eV": {"r²SCAN+rVV10": 0.52, "rev-vdW-DF2": 0.75, "optB88-vdW": 0.53, "spread": "0.23 eV (44%)"}, "vibrations": "estimated", "log10_prefactor_per_second_at_250_C": 12.5, "notes_on_the_results": {"doubts": ["By r²SCAN+rVV10 at 250 °C its H could return within a second, so its rate holds only if that H is carried off.", "Its product has a RuC₁₄H₁₉ with no bond to the face or the layer. Whether that would stay wasn't calculated.", "The search met a form of the layer that lies 0.22 eV below the one that it was given, and its energies count from that."]}}, "notes_on_the_results": {"doubts": ["The search met a form of the layer that lies 0.22 eV below the one that it was given, and its energies count from that."]}}}, "comparison": {"about": "These are calculated steps on ideal slabs, and no forecast of whether or where a film grows, even where the methods agree. A rule that we built on such steps called 22 of 50 published cases of selective deposition rightly (44%), where always saying “no selectivity” gets 25. What follows comes from the same states as the rates above. The precursor's uptake is how often an empty site gains it for at least a second. Where the bound molecule stays that long, every collision is assumed to count, less any that a calculated saddle before that state turns back. Otherwise it's the collisions times the chance of its likeliest reaction that leaves its central atom there. It has a range where a product can fall back or carry that atom off, or where the whole molecule, if it ignored its neighbours, would fill most sites but leaves within a second, as the further step that uses that state up takes a second or no time. Where r²SCAN+rVV10 has a by-product leave within that second, its calculated exit is the further step, and gives no range. By our own criterion the inhibitor stays where a lone molecule takes the layer's form within 100 s at 100 Pa, and then can't return to the gas within a second. A form that loses an H to a metal, or an acidic one to a bare metallic nitride's N or a metal's adsorbed O (whose hop to the metal is assumed), stays instead unless it's over 0.2 eV uphill in free energy, with that H adsorbed or gone as H₂ at 0.1 Pa, and always where we lack the H's energy. The layer is then taken to be complete, unless heat removes one of its molecules, or takes one over the top of a scission on a metal (other than a β hydrogen's), within a second, which may only thin it, and the precursor then has no rate. Nor has it where a form that wouldn't last crosses such a top, or loses one of two fragments other than H, sooner than it returns to the gas. Otherwise, where no form stays the surface is taken to be clean, though a few molecules may still break there, and where only another form does, whose layer wasn't calculated, the precursor has no rate. A layer is full by our own cut-off on what a further molecule gains, and a missing molecule's site is as it was before the inhibitor came. Further bonds, cross-links and reactions of a molecule's leftover ligands are left out, and only a few sorts of loss were searched. A form that has given off a by-product is assumed not to return, though on a hydroxylated oxide it might, by taking a neighbouring OH's proton.", "the_inhibitor's_fate": {"Ru(0001)": {"note": "These leave out its decomposition, which has no calculated rate.", "r²SCAN+rVV10": ["stays unless it decomposes", "stays unless it decomposes", "stays unless it decomposes"], "rev-vdW-DF2": ["stays unless it decomposes", "stays unless it decomposes", "stays unless it decomposes"], "optB88-vdW": ["stays unless it decomposes", "stays unless it decomposes", "stays unless it decomposes"]}, "SiOCH": {"r²SCAN+rVV10": ["doesn't stay", "doesn't stay", "doesn't stay"], "rev-vdW-DF2": ["doesn't stay", "doesn't stay", "doesn't stay"], "optB88-vdW": ["doesn't stay", "doesn't stay", "doesn't stay"], "HSE06-D3(BJ)": ["doesn't stay", "doesn't stay", "doesn't stay"], "ωB97M-V": ["doesn't stay", "doesn't stay", "doesn't stay"]}}, "log10_of_the_precursor's_uptake_on_Ru(0001)_over_that_on_SiOCH": {"without the inhibitor": {"r²SCAN+rVV10": ["11.2 to 12.7", 11.0, 9.5], "rev-vdW-DF2": ["11.8 to 13.3", 10.9, 9.7], "optB88-vdW": ["7.4 to 8.9", 7.7, 6.8], "spread": [4.4, 3.3, 2.9]}}, "at_250_C": {"the inhibitor": "By r²SCAN+rVV10, on Ru(0001) the inhibitor stays unless it decomposes, and on SiOCH it doesn't stay. On Ru(0001) no rate is given for the layer's loss by heat or H₂. The film's own surface is like Ru(0001), so in this model further doses of the inhibitor would fare on the film as they do there.", "without the inhibitor": "By r²SCAN+rVV10, on Ru(0001) the precursor binds by 3.2 eV and stays, and is assumed to be taken up at every collision, which is an upper limit, as any barrier on its way in is left out. On Ru(0001) its bound state already has a bond far longer than in the gas, and so is partly reacted. On SiOCH the precursor is taken up by reacting (O–H* + Ru(EtCp)(dmpd) → O–Ru(EtCp)* + Hdmpd), at about 10^-7 s⁻¹. On SiOCH that reaction may have an easier way than the one that is given, so the rate may be too low. Its calculated uptake is at least tenfold faster on Ru(0001) by all 3 methods."}}, "run_times": {"about": "Measured hours of all the calculations that this pair draws on, most of which other records share. A card is a GPU.", "programs": ["dft", "dft", "PET-MAD-S 1.6.0", "dft-python", "simple-dftd3 1.7"], "r²SCAN+rVV10": {"core_hours": 1582.83, "card_hours": 0.28}, "rev-vdW-DF2": {"core_hours": 162.02}, "optB88-vdW": {"core_hours": 164.34}, "HSE06-D3(BJ)": {"core_hours": 2.28, "card_hours": 0.06}, "ωB97M-V": {"core_hours": 9.34, "card_hours": 0.15}, "searches, and other runs": {"core_hours": 425.51, "card_hours": 0.2}}}